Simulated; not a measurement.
{"formula": "Ti2V2O7", "space_group": "C2/m", "property": "relaxed structure and formation energy", "method": {"name": "r²SCAN+U (U = 1.4 eV on Ti and 1 eV on V)", "program": "dft", "known_error": "On oxides and halides with a U in our tests, it missed measured formation enthalpies by 0.03 eV per atom and volumes by 1% on average. Its competing phases and elements may have used any of our builds. Put on one zero, their energies agreed within 0.13 meV per atom in nine of ten, but about one magnetic run in fifty ended in another state."}, "notes": ["A learned potential took the relaxation's first steps, and DFT finished it. No distortion of lower symmetry was looked for, except any that an order of spins or orbitals brings, so the crystal may be unstable against one.", "The hull is built from a list of measured and predicted phases of these elements, in the same method. Most of those were relaxed by a learned potential and then loosely by DFT, which in a few left the potential's cell as it was.", "The energies of the metals with a U, and of O₂, F₂ and Cl₂, each have a shift that is fitted to measured formation enthalpies.", "A label such as O1 counts that element's sites, in the structure's order.", "The formation energy is relative to Ti's fitted energy, V's fitted energy and O₂'s fitted energy.", "Our list of phases has no other structure of this formula, so none was compared.", "Its gap is called direct or indirect in the zone of the magnetic cell, which is twice as large as the crystal's primitive cell and folds its bands.", "In our tests on oxides, the gap in r²SCAN with a U missed measured ones by 0.5 eV on average, and was about as often too wide as too narrow.", "r²SCAN+U can choose the wrong magnetic order, or give one to a crystal that really has none."], "caution": "Some of these results are doubtful; see the notes after them.", "values": {"formation_energy_eV_per_atom": -2.856, "energy_above_hull_meV_per_atom": 89, "band_gap_eV": 1.49, "gap_is_direct": false, "least_direct_gap_eV": 1.51, "density_g_per_cm3": 3.86, "volume_Å3_per_atom": 12.12, "magnetic_order": "antiferromagnetic", "kind_of_order_is_decided_in_this_method": true, "net_moment_μB_per_formula_unit": 0.0, "dimensions_of_bonding": 3, "is_polar": false, "nearest_neighbours_Å": {"Ti–O": 1.77, "V–O": 1.98}, "neighbours": {"Ti": "5 O (4 at 1.77 to 1.91 and 1 at 2.16 Å) [TiO₅ trigonal bipyramid]", "V": "6 O (2 at 1.98, 2 at 2.07 and 2 at 2.10 Å)", "O1": "2 Ti at 1.77 Å (180° apart)", "O2": "2 Ti at 1.91 and 2.16 Å and 2 V at 2.07 Å", "O3": "1 Ti at 1.84 Å and 2 V at 1.98 and 2.10 Å"}, "shortest_distances_of_other_pairs_Å": {"Ti–Ti": 3.01, "Ti–V": 3.15, "V–V": 3.19}, "lowest_mixture_of_other_formulas": [{"formula": "TiO2", "space_group": "I4_1/amd", "share_of_atoms": 0.545, "formation_energy_eV_per_atom": -3.301, "structure_is_from": "the Materials Project"}, {"formula": "V2O3", "space_group": "C2/c", "share_of_atoms": 0.455, "formation_energy_eV_per_atom": -2.517, "structure_is_from": "the Materials Project"}], "energy_above_that_mixture_meV_per_atom": 89}, "structure": {"cell": {"a": 6.231, "b": 8.45, "c": 5.125, "beta": 98.86}, "sites": [["Ti", "4i", 0.2597, 0, 0.3989], ["V", "4g", 0, 0.3115, 0], ["O", "2c", 0, 0, 0.5], ["O", "4i", 0.4307, 0, 0.7421], ["O", "8j", 0.2333, 0.1845, 0.2061]], "relaxed_in": "r²SCAN+U (U = 1.4 eV on Ti and 1 eV on V)", "before_relaxation": {"source": "a calculated one from the Alexandria database", "space_group": "C2/m", "cell": {"a": 6.295, "b": 8.657, "c": 5.166, "beta": 98.86}, "sites": [["Ti", "4i", 0.259, 0, 0.3976], ["V", "4g", 0, 0.3126, 0], ["O", "2c", 0, 0, 0.5], ["O", "4i", 0.428, 0, 0.7411], ["O", "8j", 0.2328, 0.1809, 0.2045]]}}, "notes_on_the_results": {"notes": ["Through its 5 O, Ti shares edges with 1 Ti and 2 V, and corners with 1 Ti (Ti–O–Ti 180°) and 4 V. Through its 6 O, V shares edges with 2 Ti and 3 V, and corners with 4 Ti.", "The TiO₂ in the mixture lies 8 meV per atom below its usual form, which is in space group P4_2/mnm (COD 9001681).", "Occupations of the d shells' natural orbitals, out of 1 for each spin, with U = 1.4 eV on Ti and 1 eV on V: Ti, 0.29, 0.25, 0.24, 0.17, 0.16 in both spins; V, majority 0.98, 0.97, 0.23, 0.22, 0.16 and minority 0.19 × 2, 0.11, 0.08, 0.07.", "The electrons with a U may settle in several states, and this is the lowest that a search found in this cell."]}, "run_times": {"relaxation_and_ground_state": ["The learned potential PET-OMat, first guess at the structure, which DFT may not use (11 atoms): 9 s on 4 vCPUs (Intel Xeon).", "r²SCAN+U single point, 18 runs: from 7 s (11 atoms, 75 k-points, light settings) to 19 s (22 atoms, 36 k-points, spin-polarised, light settings) on 4 vCPUs, summing to 4.0 min.", "r²SCAN+U single point, 5 runs (22 atoms, spin-polarised): from 9 s (40 k-points, light settings) to 23 s (144 k-points) on 16 vCPUs (AMD EPYC), summing to 61 s.", "r²SCAN+U search for the lowest filling of the orbitals, 2 runs (spin-polarised, light settings): 18 s (22 atoms, 12 k-points) and 28 s (11 atoms, 3×3×3 k-mesh) on 4 vCPUs.", "r²SCAN+U relaxation (11 atoms, 80 k-points, spin-polarised, 7 steps): 19 s on 4 vCPUs (AMD EPYC 9R45).", "r²SCAN+U relaxation (22 atoms, 36 k-points, spin-polarised, 6 steps): 14 s on 16 vCPUs (AMD EPYC).", "r²SCAN+U single point with band energies, 2 runs (22 atoms, 144 k-points, spin-polarised): 17 s (bands at 10 k-points) and 28 s (bands at 86 k-points) on 16 vCPUs (AMD EPYC).", "Together these used 53 vCPU-minutes."]}}